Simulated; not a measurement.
{"formula": "Fr2NaHoCl6", "space_group": "Fm-3m", "property": "relaxed structure and formation energy", "method": {"name": "r²SCAN+rVV10", "program": "our DFT code", "known_error": "On compounds with a large volume per atom in our tests, it missed measured formation enthalpies by 0.06 eV per atom and volumes by 1.7% on average."}, "notes": ["DFT took every step of the relaxation. No distortion of lower symmetry was looked for, except any that an order of spins or orbitals brings, so the crystal may be unstable against one.", "The values with spin–orbit coupling rest on a further run, with no atom moved. All the others leave it out.", "The hull is built from a list of measured and predicted phases of these elements, in the same method. Most of those were relaxed by a learned potential and then loosely by DFT, which in a few left the potential's cell as it was.", "Our list of phases has no other structure of this formula, so none was compared.", "Nearly all the compounds of Fr from which the hull is built are copies of like elements' compounds, so a missing competing phase is likelier than usual.", "Ho is calculated as trivalent, with its 4f electrons held in the core, so their moment and levels are left out. Its PAW file is pslibrary's, regenerated with an added f projector that was set by agreement with VASP.", "Holding 4f in the core leaves false steps in formation energy from one lanthanide to the next. The energy above the hull mostly cancels these steps. A frozen 4f shell overstates the lanthanides' contraction. In our r²SCAN tests against measured cells, insulators' volumes were typically 2% too large with Pr or Nd and 1 to 2% too small with Dy to Tm, against 0.5% too large with Y, La or Lu.", "Francium has no stable isotope, so this crystal is radioactive.", "The gap in r²SCAN+rVV10 is usually too narrow, but the 4f levels that are left out, above all Pr's and Tb's, can really lie inside a wide gap, and make the real one narrower still.", "Its values with spin–orbit coupling are our DFT code's without it, plus the changes that VASP finds in r²SCAN, since our DFT code can't add it with our PAW files that hold 4f electrons in the core."], "structure": {"cell": {"a": 10.675}, "sites": [["Fr", "8c", 0.25, 0.25, 0.25], ["Na", "4a", 0, 0, 0], ["Ho", "4b", 0.5, 0.5, 0.5], ["Cl", "24e", 0.2558, 0, 0]], "relaxed_in": "r²SCAN+rVV10", "before_relaxation": {"source": "a guess, made by putting other elements into another crystal's structure, with its cell estimated from like compounds, by learned potentials and a fit to DFT's volumes", "space_group": "Fm-3m", "cell": {"a": 10.854}, "sites": [["Fr", "8c", 0.25, 0.25, 0.25], ["Na", "4a", 0, 0, 0], ["Ho", "4b", 0.5, 0.5, 0.5], ["Cl", "24e", 0.2577, 0, 0]]}}, "values": {"formation_energy_eV_per_atom": -2.527, "energy_above_hull_meV_per_atom": 0, "band_gap_eV": 5.79, "gap_is_direct": true, "least_direct_gap_eV": 5.79, "density_g_per_cm3": 4.62, "volume_Å3_per_atom": 30.41, "magnetic_order_without_4f_moments": "none", "formation_energy_with_spin_orbit_eV_per_atom": -2.522, "band_gap_with_spin_orbit_eV": 5.69, "least_direct_gap_with_spin_orbit_eV": 5.69, "dimensions_of_bonding": 3, "is_polar": false, "nearest_neighbours_Å": {"Ho–Cl": 2.61, "Na–Cl": 2.73, "Fr–Cl": 3.77}, "neighbours": {"Fr": "12 Cl at 3.77 Å [FrCl₁₂ cuboctahedron]", "Na": "6 Cl at 2.73 Å [NaCl₆ octahedron]", "Ho": "6 Cl at 2.61 Å [HoCl₆ octahedron]", "Cl": "1 Ho at 2.61 Å, 1 Na at 2.73 Å and 4 Fr at 3.77 Å"}, "lowest_mixture_of_other_formulas": [{"formula": "Fr2HoCl5", "space_group": "Pnma", "share_of_atoms": 0.8, "formation_energy_eV_per_atom": -2.578, "structure_is_by_analogy": true}, {"formula": "NaCl", "space_group": "Fm-3m", "share_of_atoms": 0.2, "formation_energy_eV_per_atom": -2.147, "structure_is_from": "the Materials Project"}], "energy_above_that_mixture_meV_per_atom": -34}, "notes_on_the_results": {"notes": ["Through its 6 Cl, Na shares corners with 6 Ho. Through its 6 Cl, Ho shares corners with 6 Na. That count leaves out Fr.", "The formation energy is relative to bcc Fr (a calculated form, as the solid has never been made), bcc Na, hcp Ho (taken without spin, though weak 5d moments would lower that metal by about 20 meV per atom in r²SCAN with 4f frozen) and Cl₂ molecules.", "The relaxed crystal is itself among the listed phases, one built by analogy with a form of Cs₂NaHoCl₆.", "No moments survive from a start with parallel spins.", "The band gap is direct, at Γ.", "In VASP's r²SCAN, the gap with spin–orbit coupling is 5.75 eV, against 5.84 eV without it."]}, "run_times": {"relaxation_and_ground_state": ["Our DFT code, r²SCAN+rVV10 single point, 2 runs (10 atoms): 25 s (5×5×5 k-mesh) and 50 s (3×3×3 k-mesh, spin-polarised) on 4 vCPUs (Intel Xeon).", "Our DFT code, r²SCAN+rVV10 relaxation (10 atoms, 3×3×3 k-mesh, 5 steps): 81 s on 4 vCPUs (Intel Xeon).", "Our DFT code, r²SCAN+rVV10 single point with band energies, 2 runs (10 atoms, 3×3×3 k-mesh): 24 s (bands at 2 k-points) and 26 s (bands at 20 k-points) on 4 vCPUs (Intel Xeon)."]}}